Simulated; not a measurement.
{"formula": "AuNb(PO4)2", "space_group": "C2/m", "property": "Raman spectrum", "method": {"name": "harmonic modes at Γ, from force constants, Born charges and Raman tensors by perturbation theory in r²SCAN, with Placzek's formula for a powder's areas at 532 nm and 300 K, off resonance", "program": "The DFT code, with our own scripts for the modes, their symmetries and their areas", "known_error": "In our tests on 40 insulators, half of 110 measured Raman lines were met within 1.4%, and nine in ten within 7%; none of those crystals had an imaginary mode at Γ."}, "notes": ["Strongest means of largest area. Widths aren't calculated, and a narrow line may stand taller.", "A mode whose frequency is imaginary or zero has no Raman strength.", "Only a few kinds of bond are examined in naming a mode's motion, so it may also stretch others.", "A negative frequency is an imaginary one.", "Wavevectors q are in the reciprocal axes of the conventional cell.", "The values leave out spin–orbit coupling.", "The remaining notes are on the crystal's structure and ground state.", "In our tests on compounds of Rh, Ir, Pd, Pt or Au with oxygen or a halogen, the gap in r²SCAN was typically 30 to 50% narrower than HSE06's, which may itself be too wide.", "With spin–orbit coupling a gap in r²SCAN is usually too narrow, so it needn't be nearer the real one than the gap without."], "caution": "Some of these results are doubtful; see the notes after them.", "values": {"lines_allowed_by_symmetry": 15, "strongest_line_cm-1": null, "strongest_line_percent_of_area": null, "strongest_line_efficiency_1e-9_per_cm_per_sr": null, "total_efficiency_1e-9_per_cm_per_sr": null, "lines": [{"frequency_cm-1": -42, "symmetry": "Bg", "area_percent_of_strongest": null, "kinetic_energy_and_motion": "O 100%; turns PO₄ groups"}, {"frequency_cm-1": 76, "symmetry": "Bg", "area_percent_of_strongest": null, "kinetic_energy_and_motion": "O 91%; turns PO₄ groups"}, {"frequency_cm-1": 131, "symmetry": "Ag", "area_percent_of_strongest": null, "kinetic_energy_and_motion": "O 88%; turns PO₄ groups"}, {"frequency_cm-1": 194, "symmetry": "Bg", "area_percent_of_strongest": null, "kinetic_energy_and_motion": "O 90%; shifts PO₄ groups"}, {"frequency_cm-1": 275, "symmetry": "Ag", "area_percent_of_strongest": null, "kinetic_energy_and_motion": "O 69%, P 31%; shifts PO₄ groups"}, {"frequency_cm-1": 383, "symmetry": "Ag", "area_percent_of_strongest": null, "kinetic_energy_and_motion": "O 85%, P 15%"}, {"frequency_cm-1": 430, "symmetry": "Bg", "area_percent_of_strongest": null, "kinetic_energy_and_motion": "O 100%; bends PO₄ groups"}, {"frequency_cm-1": 446, "symmetry": "Ag", "area_percent_of_strongest": null, "kinetic_energy_and_motion": "O 100%; bends PO₄ groups"}, {"frequency_cm-1": 545, "symmetry": "Ag", "area_percent_of_strongest": null, "kinetic_energy_and_motion": "O 63%, P 37%; bends PO₄ groups"}, {"frequency_cm-1": 571, "symmetry": "Bg", "area_percent_of_strongest": null, "kinetic_energy_and_motion": "O 51%, P 49%; bends PO₄ groups"}, {"frequency_cm-1": 631, "symmetry": "Ag", "area_percent_of_strongest": null, "kinetic_energy_and_motion": "O 63%, P 37%; bends PO₄ groups"}, {"frequency_cm-1": 928, "symmetry": "Ag", "area_percent_of_strongest": null, "kinetic_energy_and_motion": "O 71%, P 29%; stretches P–O antisymmetrically"}, {"frequency_cm-1": 935, "symmetry": "Bg", "area_percent_of_strongest": null, "kinetic_energy_and_motion": "O 69%, P 31%; stretches P–O antisymmetrically"}, {"frequency_cm-1": 1101, "symmetry": "Ag", "area_percent_of_strongest": null, "kinetic_energy_and_motion": "O 99%; stretches P–O symmetrically"}, {"frequency_cm-1": 1235, "symmetry": "Ag", "area_percent_of_strongest": null, "kinetic_energy_and_motion": "O 61%, P 39%; stretches P–O antisymmetrically"}], "optical_modes_by_where_symmetry_allows_them": {"Raman": "9Ag + 6Bg", "infrared": "7Au + 11Bu"}, "mean_electronic_permittivity": 3.34}, "structure": {"cell": {"a": 8.915, "b": 5.263, "c": 8.488, "beta": 103.99}, "sites": [["Au", "2a", 0, 0, 0], ["Nb", "2c", 0, 0, 0.5], ["P", "4i", 0.2963, 0, 0.2965], ["O", "4i", 0.1764, 0, 0.4017], ["O", "4i", 0.2245, 0, 0.118], ["O", "8j", 0.0998, 0.2649, 0.6534]], "relaxed_in": "r²SCAN", "starting_structure": "a calculated one from the Alexandria database"}, "ground_state": {"method": "r²SCAN", "program": "dft", "energy_above_hull_meV_per_atom": 30, "magnetic_order": "none"}, "notes_on_the_results": {"notes": ["By the unsettled areas, the line of largest area above 50 cm⁻¹, at 1235 cm⁻¹ and of symmetry Ag, has an efficiency of 1195 × 10⁻⁹ per cm and steradian, and 56% of the area of all the lines above 50 cm⁻¹. Together, they have 2128 × 10⁻⁹ per cm and steradian.", "No strongest line or area counts as a value, since the structure is unstable as calculated.", "In the vibration at 1235 cm⁻¹, with the largest move of an atom taken as 0.1 Å, the first-order changes of length include −0.07 to +0.17 Å for P–O (1.50 to 1.55 Å long, and changing most at 1.50), +0.04 Å for Nb–O (1.95 to 1.97 Å long) and −0.07 Å for Au–O (2.01 Å long).", "For the three strongest lines by the unsettled areas, the sites with at least 15% of the kinetic energy are: O2 (42%) and P (39%) in the Ag line at 1235 cm⁻¹; O3 (35%), P (31%) and O2 (25%) in the Ag line at 275 cm⁻¹; O3 (65%) and P (15%) in the Ag line at 383 cm⁻¹. An element's sites are numbered in the structure's order.", "With a least direct gap of only 1.80 eV in r²SCAN, the Raman strengths are rough, and in our test a gap of 1.2 eV gave ZnO the wrong strongest line. They grow fast as a gap narrows, so any error in the gap shows in them, and a laser of 2.33 eV that is near the real gap, or above it, gives other strengths, by resonance.", "An imaginary frequency means that in r²SCAN the crystal would distort along that vibration. Moving the atoms along the vibration at 42i cm⁻¹ would lower the space group to P-1.", "Its harmonic spectrum, by frozen waves, has a mode of 54i cm⁻¹ at the zone-boundary point q = (1, 0, 0), so the crystal may distort at 0 K, and all of this is for the undistorted structure."]}, "run_times": {"this_property": ["r²SCAN DFPT Γ-point phonons, permittivity and Born charges with their ground state (12 atoms, 72 k-points, further k-points of its own for the field's response): 41 s on 16 vCPUs (Intel Xeon).", "r²SCAN DFPT Raman tensors and χ⁽²⁾ with their ground state (12 atoms, 75 k-points, 144-point k-mesh for the density and further k-points of its own for the field's response): 94 s on 16 vCPUs (AMD EPYC).", "Together these used 36 vCPU-minutes."]}}